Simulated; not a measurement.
{"formula": "CrTh2N3", "space_group": "Immm", "property": "relaxed structure and formation energy", "method": {"name": "r²SCAN", "program": "our DFT code", "known_error": "On magnetic metals in our tests, it missed measured formation enthalpies by 0.08 eV per atom and volumes by 2% on average. Its competing phases and elements may have used one too. Put on one zero, their energies agreed within 0.13 meV per atom in nine of ten, but about one magnetic run in fifty ended in another state."}, "notes": ["A learned potential took the relaxation's first steps, and DFT finished it. No distortion of lower symmetry was looked for, except any that an order of spins or orbitals brings, so the crystal may be unstable against one.", "The values with spin–orbit coupling rest on a further run, with no atom moved and the spins started along c. All the others leave it out. In our tests on ThN and ThTe, the coupling raised the formation energy by 0.01 eV per atom in our DFT code, but by 0.06 and 0.03 in VASP.", "The hull is built from a list of measured and predicted phases of these elements, in the same method. Most of those were relaxed by a learned potential and then loosely by DFT, which in a few left the potential's cell as it was.", "In our tests the cohesive energies of 22 transition metals missed by 0.4 eV per atom on average, and a compound carries its elements' errors in proportion.", "In our tests the cohesive energies of Th to Cm missed by up to 1 eV per atom.", "The states at the Fermi level are averaged over about 0.1 eV.", "A label such as N1 counts that element's sites, in the structure's order.", "Our list of phases has no other structure of this formula, so none was compared.", "Thorium has no stable isotope, so this crystal is radioactive.", "r²SCAN can give a metal moments that are too large, or that the real one lacks, and can choose the wrong order."], "values": {"formation_energy_eV_per_atom": -1.61, "energy_above_hull_meV_per_atom": 0, "cohesive_energy_eV_per_atom": 6.57, "band_gap_eV": 0.0, "states_at_fermi_level_per_eV_per_atom": 0.12, "unenhanced_sommerfeld_coefficient_mJ_per_K2_per_mol_of_atoms": 0.29, "density_g_per_cm3": 10.55, "volume_Å3_per_atom": 14.64, "magnetic_order": "antiferromagnetic", "kind_of_order_is_decided_in_this_method": true, "net_moment_μB_per_formula_unit": 0.0, "formation_energy_with_spin_orbit_eV_per_atom": -1.608, "band_gap_with_spin_orbit_eV": 0.0, "states_at_fermi_level_with_spin_orbit_per_eV_per_atom": 0.12, "dimensions_of_bonding": 3, "is_polar": false, "nearest_neighbours_Å": {"Cr–N": 1.94, "Th–N": 2.43}, "neighbours": {"Cr": "4 N (2 at 1.94 and 2 at 2.13 Å) and 8 Th at 3.21 Å", "Th": "7 N (1 at 2.43, 2 at 2.55 and 4 at 2.64 Å), 4 Cr at 3.21 Å and 9 Th at 3.53 to 3.89 Å", "N1": "2 Cr at 1.94 Å (180° apart) and 4 Th at 2.55 Å", "N2": "1 Cr at 2.13 Å and 5 Th (1 at 2.43 and 4 at 2.64 Å)"}, "shortest_distances_of_other_pairs_Å": {"Cr–Cr": 3.53}, "lowest_mixture_of_other_formulas": [{"formula": "Th3N4", "space_group": "R-3m", "share_of_atoms": 0.778, "formation_energy_eV_per_atom": -1.84, "structure_is_from": "the Materials Project"}, {"formula": "CrN", "space_group": "Fm-3m", "share_of_atoms": 0.111, "formation_energy_eV_per_atom": -0.862, "structure_is_from": "the Materials Project"}, {"formula": "Cr", "share_of_atoms": 0.111}], "energy_above_that_mixture_meV_per_atom": -83}, "measured": ["Measured: density 10.623 g/cm³ (U2CrN3 type, X-ray density)."], "structure": {"cell": {"a": 3.53, "b": 3.886, "c": 12.808}, "sites": [["Cr", "2a", 0, 0, 0], ["Th", "4i", 0, 0, 0.3563], ["N", "2d", 0.5, 0, 0.5], ["N", "4i", 0, 0, 0.1666]], "relaxed_in": "r²SCAN", "before_relaxation": {"source": "a calculated one from the Materials Project", "space_group": "Immm", "cell": {"a": 3.561, "b": 3.885, "c": 12.787}, "sites": [["Cr", "2a", 0, 0, 0], ["Th", "4i", 0, 0, 0.3562], ["N", "2d", 0.5, 0, 0.5], ["N", "4i", 0, 0, 0.1667]]}}, "notes_on_the_results": {"notes": ["The formation energy is relative to antiferromagnetic bcc Cr, fcc Th and N₂ molecules.", "The relaxed crystal is itself among the listed phases, one from the Materials Project, and the Materials Project or the COD lists a sample in its space group.", "Its electrons could fill whole bands, but these overlap the next by at least 1.62 eV."]}, "run_times": {"relaxation_and_ground_state": ["Our DFT code, r²SCAN single point, 6 runs: from 7 s (6 atoms, 480 k-points, light settings) to 22 s (12 atoms, 240 k-points, spin-polarised, light settings) on 4 vCPUs (AMD EPYC), summing to 77 s.", "Our DFT code, r²SCAN single point, 6 runs (spin-polarised): from 9 s (6 atoms, 1,125 k-points) to 32 s (24 atoms, 144 k-points, light settings) on 16 vCPUs (AMD EPYC), summing to 85 s.", "Our DFT code, r²SCAN relaxation, 4 runs (spin-polarised): from 13 s (6 atoms, 480 k-points, 7 steps) to 16 s (12 atoms, 240 k-points, 5 steps) on 16 vCPUs (AMD EPYC), summing to 58 s.", "Our DFT code, r²SCAN single point with band energies (12 atoms, 525 k-points, bands at 366 k-points, spin-polarised): 36 s on 16 vCPUs (AMD EPYC).", "Our DFT code, r²SCAN single point with density of states (12 atoms, 108 k-points, 864-point k-mesh for the density of states, spin-polarised): 18 s on 16 vCPUs (AMD EPYC).", "Our DFT code, r²SCAN+SOC single point with density of states (12 atoms, 108 k-points, 864-point k-mesh for the density of states): 2.5 min on 16 vCPUs (AMD EPYC).", "Together these used 98 vCPU-minutes."]}}